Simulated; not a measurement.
{"formula": "Sc4GeAs2Se", "space_group": "P2/m", "property": "plasma frequency and Fermi velocity", "method": {"name": "r²SCAN", "program": "The DFT code and BoltzTraP2 26.3.1", "known_error": "In our tests on 28 metals, its plasma frequencies missed the measured ones by 13% in the median and were mostly too high, most of all in the magnets Fe and FeSn, at 1.7 and 2.6 times the measured."}, "notes": ["BoltzTraP2 interpolated the bands from 882 irreducible k-points. The sums over the Fermi surface are at 300 K, without spin–orbit coupling. The plasma frequency is Drude's, unscreened. All electrons are taken to have one mean free path λ, which isn't calculated. Correlations that make electrons heavier are left out."], "structure": {"cell": {"a": 6.71, "b": 3.867, "c": 6.737, "beta": 109.24}, "sites": [["Sc", "2m", 0.2556, 0, 0.7598], ["Sc", "2n", 0.2519, 0.5, 0.2475], ["Ge", "1a", 0, 0, 0], ["As", "1e", 0.5, 0.5, 0], ["As", "1g", 0.5, 0, 0.5], ["Se", "1f", 0, 0.5, 0.5]], "relaxed_in": "r²SCAN", "starting_structure": "a calculated one from the Alexandria database"}, "values": {"plasma_frequency_eV": 2.28, "rms_fermi_velocity_1e5_m_per_s": 5.22, "resistivity_times_mean_free_path_1e-16_ohm_m2": 53.3, "lowest_plasma_frequency_eV": 2.02, "highest_plasma_frequency_eV": 2.6, "resistivity_times_mean_free_path_along_best_axis_1e-16_ohm_m2": 46.7, "resistivity_times_mean_free_path_along_worst_axis_1e-16_ohm_m2": 62.8}, "ground_state": {"method": "r²SCAN", "program": "dft", "energy_above_hull_meV_per_atom": 15, "magnetic_order": "none"}, "notes_on_the_results": {"notes": ["The plasma frequency is 2.60 eV along [10−1], 2.19 along b and 2.02 along [101], with a root mean square of 2.28. On their own k-mesh, these sums have 0.15 states per eV and atom at the Fermi level.", "The resistivity times λ is 46.7 × 10⁻¹⁶ Ω m² at 2° from [10−1], 52.8 along b and 62.8 along [101], with a harmonic mean of 53.3."]}, "run_times": {"this_property": ["r²SCAN single point with band energies, 5 runs (8 atoms, 250 k-points): from 10 s (bands at 126 k-points) to 19 s (bands at 882 k-points) on 16 vCPUs (AMD EPYC), summing to 65 s.", "BoltzTraP2, band interpolation and Boltzmann transport, 3 runs (8 atoms, 5 bands): from 3 s (126 irreducible k-points) to 6 s (882 irreducible k-points) on 4 vCPUs (AMD EPYC), summing to 12 s.", "Together these used 18 vCPU-minutes."]}}